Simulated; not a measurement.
{"material": "amorphous SiO₂/largely crystalline HfO₂ with an oxide layer of 75% Ca and 25% V", "family": "dipole layers between amorphous silica and largely crystalline hafnia", "design": {"dopant": "Ca", "codopant": "V", "share": 25}, "added_cations_1e14_per_cm2": {"Ca": 5.44, "V": 1.81}, "method": "Learned potentials made this structure. NEP89 quenched the two films, and PET-MAD relaxed them, and then, with every mass set to 25 u, melted the middle of the stack at 5000 K, held it at 3200 K for 4.5 ps, cooled it to 1400 K in 9 ps and then to 100 K, and relaxed it. r²SCAN at 500 eV (PAW, Γ point, dipole correction) then relaxed it for up to 12 steps, towards 0.12 eV/Å. Atoms tagged 0 stayed where the potentials put them, and those tagged 2 moved as one body. The undoped stacks' and crystalline oxides' values were calculated beforehand in the DFT code, with the same PAW files. A threshold shift is the vacuum step of a blank, which is the same stack with a layer of HfO₂, less this stack's.", "check_against_measurements": "This method missed its check: for six elements, differences between mean shifts were 0.32 V off, where 0.25 was allowed and predicting no change gives 0.44. That supports a large change's direction, and not its size. The other quantities are unchecked. No measured shift was compared for Ca. No measured shift was compared for V.", "limits": "There is no silicon channel, gate metal or fixed charge, and the layer was put at the interface by hand. The potentials have no explicit long-range electrostatics. PET-MAD's energies favour large dipoles more than r²SCAN's do, so it probably exaggerates differences between layers. The slab's free faces can set its gap. The melt's height is fixed by an assumed volume for each oxide, which the added thickness mostly repeats.", "note": "This is one small glass. Its step scatters from glass to glass by 0.6 to 1.2 V, depending on the layer, so only the mean of many is a prediction. A state's shares are as the DFT code divides it among the atoms, and another division would give other shares.", "zero_of_the_shifts": "The blank only adds HfO₂ to HfO₂, which should shift nothing, yet its vacuum step lies 0.26 ± 0.05 V from that of the stack with no layer, for an unknown cause. So the zero of these shifts is unsure by about that much, and those from the blank were mostly more negative than the measured ones.", "threshold_shift_of_all_cells_V": {"mean": -0.585, "standard_error": 0.078, "cells": 127, "mean_from_the_stack_with_no_layer": -0.326}, "r2SCAN": {"vacuum_step_hafnia_less_silica_eV": -0.618, "slab_gap_eV": 2.275, "highest_filled_state_shares": {"Si": 0.0, "O": 0.95, "Hf": 0.04, "Ca": 0.0, "V": 0.0}, "lowest_empty_state_shares": {"Si": 0.02, "O": 0.28, "Hf": 0.0, "Ca": 0.0, "V": 0.7}, "threshold_shift_V": -1.161, "largest_force_left_eV_per_angstrom": 0.082, "dopants": {"Ca": {"effective_coordination_number": 4.77, "oxygen_bond_angstrom": 2.318, "share_of_its_oxygens_on_Si": 0.57, "share_of_its_oxygens_on_Hf": 0.43}, "V": {"effective_coordination_number": 3.68, "oxygen_bond_angstrom": 1.714, "share_of_its_oxygens_on_Si": 0.33, "share_of_its_oxygens_on_Hf": 0.33}}, "Si_O_Si_bridges": 41, "oxygens_on_one_Si": 14, "O_O_bonds": 0}, "structure_from_the_learned_potentials": {"cell_angstrom": [10.5, 10.5, 29.0], "elements": "Si O O Si O O O O O O O O O O Si O O O O Si O Si O Si O O O Si O O Si O Si Si O O O O O Si O O Si Si Si Si Si O O O O O O Si Si O O O Si Si Si Si O O O O O O Si Si O O O O O Hf O O Hf Hf O O O Hf Hf O Hf O Hf O O Hf O O O O O O O O O O Hf Hf O Hf O Hf Hf Hf O O Hf O O O O O O O O Hf O O O O O O Hf O O Hf O Hf Hf O Hf O Hf Hf Hf O O O O O O Ca O Ca Ca O O Ca O O O O V Ca V O Ca", "tags": "0110000011001011011111110101001001100110111010111110011011000011000001101222211212122212221112222212212111211111211122111211212112221111222121221111111111111111111", "positions_angstrom": [[5.218, 5.362, 7.999], [2.246, 4.602, 13.175], [8.699, 3.673, 9.42], [4.324, 3.213, 6.11], [1.137, 1.319, 5.926], [6.629, 0.207, 6.128], [0.399, 10.289, 8.08], [4.559, 6.758, 7.44], [2.767, 3.501, 10.509], [1.159, 1.33, 14.573], [2.836, 3.386, 5.468], [2.194, 7.564, 6.656], [0.609, 8.184, 10.178], [7.838, 1.337, 8.246], [1.542, 3.274, 9.411], [9.21, 6.22, 10.113], [4.456, 1.588, 6.239], [8.936, 8.911, 9.692], [6.31, 6.373, 11.676], [6.486, 8.731, 15.226], [5.18, 5.663, 9.569], [4.674, 9.586, 9.394], [4.103, 10.337, 10.673], [7.139, 0.702, 13.969], [0.028, 6.51, 5.508], [8.979, 9.908, 18.136], [10.154, 7.907, 7.661], [9.498, 7.703, 10.66], [5.563, 3.87, 5.234], [4.366, 4.037, 7.533], [10.186, 1.732, 11.322], [4.326, 9.26, 6.288], [7.028, 4.199, 5.936], [9.609, 4.95, 9.136], [9.283, 7.945, 12.219], [3.38, 8.829, 8.652], [7.637, 2.713, 6.144], [5.639, 8.318, 9.827], [5.747, 1.133, 13.358], [1.472, 2.885, 6.205], [3.842, 7.233, 11.479], [7.97, 10.228, 12.935], [5.185, 6.932, 10.624], [0.607, 7.782, 6.338], [3.126, 3.736, 12.135], [0.201, 0.11, 6.459], [8.829, 8.948, 13.43], [7.252, 4.02, 12.514], [8.727, 1.439, 10.715], [7.812, 8.075, 14.375], [0.345, 0.464, 12.116], [1.792, 2.91, 7.796], [9.182, 0.542, 6.147], [5.984, 5.089, 12.653], [7.84, 2.274, 9.581], [9.522, 5.233, 7.557], [6.378, 2.571, 10.011], [0.69, 2.067, 10.093], [10.381, 8.952, 8.893], [7.81, 1.194, 6.644], [5.103, 0.162, 6.68], [3.623, 8.076, 7.227], [0.669, 4.637, 9.475], [10.152, 9.527, 14.185], [5.194, 0.178, 8.288], [0.514, 9.245, 5.624], [6.644, 5.122, 7.231], [0.252, 3.848, 5.732], [9.777, 5.136, 5.97], [0.858, 0.027, 13.645], [4.692, 4.23, 12.044], [8.309, 4.967, 5.248], [0.171, 1.877, 19.842], [5.418, 8.452, 21.941], [5.42, 5.734, 21.757], [1.922, 6.988, 23.338], [1.921, 5.734, 21.757], [3.434, 2.847, 15.97], [8.91, 5.986, 19.574], [5.416, 1.732, 23.33], [7.23, 9.837, 20.118], [3.667, 0.44, 23.695], [3.644, 9.909, 20.078], [7.168, 9.57, 22.227], [0.169, 4.325, 22.244], [1.916, 3.208, 21.948], [3.726, 3.189, 18.042], [7.165, 2.88, 23.764], [8.915, 1.733, 23.333], [8.918, 3.211, 21.952], [6.932, 10.322, 15.341], [1.962, 3.19, 14.751], [8.904, 2.244, 18.066], [7.167, 8.134, 23.76], [1.912, 0.484, 21.743], [8.922, 5.739, 21.763], [8.915, 0.486, 21.744], [1.92, 8.455, 21.94], [0.202, 7.127, 19.925], [0.166, 2.879, 23.766], [5.417, 0.482, 21.743], [5.437, 4.62, 18.066], [3.668, 4.322, 22.237], [1.941, 0.733, 19.578], [0.101, 4.584, 19.947], [5.328, 5.797, 19.68], [3.67, 8.136, 23.759], [1.988, 6.011, 19.634], [7.148, 3.284, 18.477], [0.178, 3.305, 18.309], [6.966, 7.062, 19.511], [3.635, 4.538, 20.086], [5.419, 6.986, 23.339], [1.844, 2.191, 18.048], [3.769, 7.021, 19.461], [4.979, 8.728, 14.678], [7.165, 0.438, 23.7], [3.672, 5.691, 23.712], [5.567, 9.771, 18.127], [6.687, 7.877, 16.589], [7.157, 1.855, 19.898], [3.669, 9.571, 22.223], [7.197, 4.562, 20.102], [1.699, 9.896, 18.068], [7.169, 5.691, 23.717], [0.076, 6.611, 15.766], [8.919, 8.457, 21.949], [0.139, 9.843, 20.129], [8.94, 0.798, 19.643], [5.419, 3.207, 21.945], [0.176, 5.692, 23.72], [1.915, 1.732, 23.331], [8.722, 4.761, 17.959], [5.393, 0.659, 19.579], [7.301, 8.716, 18.38], [9.006, 7.402, 18.04], [0.17, 9.573, 22.225], [0.164, 0.438, 23.7], [8.921, 6.99, 23.345], [0.149, 8.621, 18.507], [7.168, 4.325, 22.242], [0.712, 4.033, 16.139], [3.666, 2.88, 23.76], [0.173, 8.136, 23.759], [10.022, 2.959, 12.431], [3.706, 1.862, 19.614], [5.534, 2.101, 17.948], [3.908, 0.503, 14.403], [1.991, 4.738, 18.079], [3.584, 8.697, 18.063], [2.457, 8.997, 11.303], [2.224, 9.682, 13.457], [5.686, 5.614, 14.11], [8.343, 6.231, 16.035], [3.127, 2.294, 12.917], [2.673, 5.93, 15.536], [8.972, 4.561, 14.48], [1.609, 7.195, 17.822], [1.342, 5.837, 16.487], [3.874, 6.884, 13.833], [8.594, 3.416, 13.421], [8.073, 2.008, 14.332], [4.999, 1.777, 11.351]]}, "structure_after_r2SCAN": {"cell_angstrom": [10.5, 10.5, 29.0], "elements": "Si O O Si O O O O O O O O O O Si O O O O Si O Si O Si O O O Si O O Si O Si Si O O O O O Si O O Si Si Si Si Si O O O O O O Si Si O O O Si Si Si Si O O O O O O Si Si O O O O O Hf O O Hf Hf O O O Hf Hf O Hf O Hf O O Hf O O O O O O O O O O Hf Hf O Hf O Hf Hf Hf O O Hf O O O O O O O O Hf O O O O O O Hf O O Hf O Hf Hf O Hf O Hf Hf Hf O O O O O O Ca O Ca Ca O O Ca O O O O V Ca V O Ca", "tags": "0110000011001011011111110101001001100110111010111110011011000011000001101222211212122212221112222212212111211111211122111211212112221111222121221111111111111111111", "positions_angstrom": [[5.218, 5.362, 7.999], [2.188, 4.681, 12.979], [8.729, 3.668, 9.39], [4.324, 3.213, 6.11], [1.137, 1.319, 5.926], [6.629, 0.207, 6.128], [0.399, 10.289, 8.08], [4.559, 6.758, 7.44], [2.84, 3.55, 10.376], [0.987, 1.266, 14.419], [2.836, 3.386, 5.468], [2.194, 7.564, 6.656], [0.612, 8.157, 10.154], [7.838, 1.337, 8.246], [1.548, 3.294, 9.381], [9.199, 6.208, 10.08], [4.456, 1.588, 6.239], [8.936, 8.906, 9.683], [6.326, 6.383, 11.668], [6.196, 8.674, 14.854], [5.226, 5.638, 9.563], [4.68, 9.564, 9.388], [4.088, 10.293, 10.666], [6.97, 0.63, 13.676], [0.028, 6.51, 5.508], [8.455, 9.871, 17.724], [10.154, 7.907, 7.661], [9.5, 7.682, 10.627], [5.563, 3.87, 5.234], [4.366, 4.037, 7.533], [10.19, 1.714, 11.274], [4.326, 9.26, 6.288], [7.028, 4.199, 5.936], [9.622, 4.951, 9.124], [9.258, 7.863, 12.179], [3.38, 8.829, 8.652], [7.637, 2.713, 6.144], [5.657, 8.303, 9.806], [5.631, 1.158, 13.033], [1.472, 2.885, 6.205], [3.827, 7.139, 11.389], [7.826, 10.119, 12.711], [5.207, 6.914, 10.598], [0.607, 7.782, 6.338], [3.106, 3.789, 12.014], [0.201, 0.11, 6.459], [8.701, 8.892, 13.312], [7.262, 3.936, 12.249], [8.695, 1.51, 10.712], [7.627, 8.046, 14.198], [0.247, 0.368, 11.99], [1.792, 2.91, 7.796], [9.182, 0.542, 6.147], [6.067, 5.035, 12.573], [7.825, 2.313, 9.548], [9.522, 5.233, 7.557], [6.35, 2.661, 9.886], [0.722, 2.08, 10.081], [10.381, 8.952, 8.893], [7.81, 1.194, 6.644], [5.103, 0.162, 6.68], [3.623, 8.076, 7.227], [0.682, 4.657, 9.47], [9.977, 9.513, 14.101], [5.194, 0.178, 8.288], [0.514, 9.245, 5.624], [6.644, 5.122, 7.231], [0.252, 3.848, 5.732], [9.777, 5.136, 5.97], [0.713, -0.054, 13.539], [4.674, 4.288, 12.054], [8.309, 4.967, 5.248], [-0.334, 1.856, 19.428], [4.903, 8.416, 21.525], [4.904, 5.697, 21.341], [1.406, 6.952, 22.923], [1.405, 5.698, 21.341], [3.116, 2.92, 15.672], [8.406, 5.954, 19.177], [4.901, 1.696, 22.914], [6.707, 9.806, 19.697], [3.151, 0.403, 23.279], [3.13, 9.865, 19.647], [6.652, 9.534, 21.811], [-0.347, 4.289, 21.828], [1.4, 3.171, 21.532], [3.251, 3.197, 17.755], [6.649, 2.844, 23.348], [8.4, 1.696, 22.917], [8.402, 3.175, 21.536], [6.604, 10.274, 15.034], [1.682, 3.154, 14.434], [8.41, 2.198, 17.655], [6.652, 8.098, 23.345], [1.396, 0.448, 21.328], [8.407, 5.702, 21.347], [8.399, 0.449, 21.328], [1.405, 8.418, 21.524], [-0.324, 7.11, 19.547], [-0.35, 2.843, 23.35], [4.901, 0.445, 21.327], [4.961, 4.601, 17.673], [3.152, 4.286, 21.821], [1.441, 0.699, 19.168], [-0.397, 4.557, 19.553], [4.831, 5.784, 19.277], [3.154, 8.1, 23.344], [1.468, 6.007, 19.248], [6.657, 3.241, 18.093], [-0.316, 3.271, 17.932], [6.458, 7.032, 19.119], [3.136, 4.497, 19.653], [4.903, 6.95, 22.924], [1.372, 2.186, 17.662], [3.268, 6.988, 19.046], [4.796, 8.652, 14.096], [6.649, 0.402, 23.284], [3.156, 5.655, 23.296], [5.05, 9.734, 17.694], [6.17, 7.804, 16.209], [6.662, 1.821, 19.507], [3.154, 9.535, 21.807], [6.698, 4.532, 19.694], [1.175, 9.872, 17.661], [6.654, 5.655, 23.301], [-0.382, 6.581, 15.404], [8.404, 8.421, 21.533], [-0.38, 9.825, 19.715], [8.436, 0.762, 19.226], [4.903, 3.17, 21.529], [-0.339, 5.656, 23.304], [1.399, 1.696, 22.916], [8.26, 4.705, 17.569], [4.885, 0.612, 19.172], [6.79, 8.676, 17.986], [8.488, 7.362, 17.65], [-0.346, 9.536, 21.809], [-0.352, 0.402, 23.284], [8.406, 6.953, 22.929], [-0.373, 8.593, 18.112], [6.652, 4.289, 21.826], [0.414, 4.066, 15.672], [3.15, 2.844, 23.345], [-0.342, 8.099, 23.343], [10.113, 2.928, 12.415], [3.206, 1.825, 19.266], [5.03, 2.065, 17.591], [3.806, 0.5, 14.143], [1.462, 4.742, 17.693], [3.052, 8.653, 17.634], [2.475, 8.897, 11.306], [2.083, 9.624, 13.381], [5.918, 5.478, 14.086], [7.814, 6.11, 15.679], [3.004, 2.317, 12.708], [2.314, 6.191, 15.273], [8.753, 4.419, 14.339], [1.099, 7.191, 17.474], [0.926, 5.87, 16.107], [3.839, 6.598, 13.7], [8.534, 3.301, 13.237], [7.969, 1.876, 14.069], [4.848, 1.842, 11.068]]}, "run_times": ["melt and quench of 2 cells with the learned potential PET-MAD, 64 runs (163 atoms): 2,409 to 5,309 s each on 4 vCPUs (AMD EPYC, Intel Xeon).", "r²SCAN relaxation, 127 runs (163 atoms): 123 to 1,104 s each on 16 vCPUs (AMD EPYC, Intel Xeon).", "HSE06 single point, 4 runs (163 atoms): 705 to 958 s each on 16 vCPUs (AMD EPYC, Intel Xeon)."]}